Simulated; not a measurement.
{"formula": "Fr3TiTe3", "space_group": "C2/m", "property": "electric field gradients and quadrupole couplings", "method": {"name": "r²SCAN+rVV10", "program": "dft", "known_error": "In our tests on 74 crystals, none a known magnet or with a U, 83 quadrupole couplings lay typically 10% from the measured ones, but small ones can be far off, and in four salts with nearly degenerate d orbitals Fe's Mössbauer splittings were mostly 1.6 to 3 times too large."}, "notes": ["The gradients are for atoms at rest. Vzz is the tensor's principal value of largest size. A coupling is the size of eQVzz/h, for the isotope's tabulated quadrupole moment Q (Stone, IAEA, INDC(NDS)-0833, 2021). A site's number counts its element's sites in the structure's order.", "Spin–orbit coupling is left out, which can move the gradients at and beside Te. In our tests it moved some heavy elements' by next to nothing, and Bi's in Bi₂Se₃ by over half.", "We haven't compared a gradient at Fr1, Fr2 and Fr3 with measurement, so the known error doesn't cover it.", "The gradients are those of the magnetic state, whose order, uneven filling of the orbitals or slight distortion can give a site a gradient or an asymmetry that the structure's symmetry forbids. Where it makes a site's atoms differ, the largest is given. An NQR line leaves out the hyperfine field of that order, which would split it.", "The remaining notes are on the crystal's structure and ground state.", "Nearly all the compounds of Fr from which the hull is built are copies of like elements' compounds, so a missing competing phase is likelier than usual.", "Without a U, the gap in r²SCAN+rVV10 of a compound with moments on an open d shell can be several times too narrow.", "r²SCAN+rVV10 can choose the wrong magnetic order, or give one to a crystal that really has none."], "caution": "Some of these results are doubtful; see the notes after them.", "values": {"sites": {"Fr1": {"Vzz_1e21_V_per_m2": -17.7, "asymmetry": 0.37}, "Fr2": {"Vzz_1e21_V_per_m2": 9.47, "asymmetry": 0.97}, "Fr3": {"Vzz_1e21_V_per_m2": 3.54, "asymmetry": 0.92}, "Ti": {"Vzz_1e21_V_per_m2": 5.92, "asymmetry": 0.79, "Vzz_axis": "along b", "isotope": "49Ti", "quadrupole_coupling_size_MHz": 35.4, "highest_NQR_line_MHz": 7.07}, "Te1": {"Vzz_1e21_V_per_m2": 4.37, "asymmetry": 0.35}, "Te2": {"Vzz_1e21_V_per_m2": -2.4, "asymmetry": 0.4}}}, "structure": {"cell": {"a": 9.83, "b": 14.213, "c": 9.767, "beta": 107.99}, "sites": [["Fr", "4g", 0, 0.1596, 0], ["Fr", "4h", 0, 0.3018, 0.5], ["Fr", "4i", 0.3875, 0, 0.134], ["Ti", "4i", 0.1337, 0, 0.6378], ["Te", "4i", 0.1424, 0, 0.3651], ["Te", "8j", 0.2307, 0.3499, 0.2234]], "relaxed_in": "r²SCAN+rVV10", "starting_structure": "a guess, made by putting other elements into another crystal's structure, with its cell estimated from like compounds, by learned potentials and a fit to DFT's volumes"}, "ground_state": {"method": "r²SCAN+rVV10", "program": "dft", "energy_above_hull_meV_per_atom": 0, "magnetic_order": "antiferromagnetic"}, "notes_on_the_results": {"notes": ["Where the asymmetry is near 1, Vzz's sign and axis say little."]}, "run_times": {"this_property": ["r²SCAN+rVV10 single point with electric field gradients (14 atoms, 64 k-points, spin-polarised): 4.6 min on 16 vCPUs (Intel Xeon)."]}}